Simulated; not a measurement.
{"formula": "Ge3Ir2Te3", "space_group": "R-3", "property": "band gap", "method": {"name": "HSE06, without phonons or spin–orbit coupling, but for the values that name the coupling", "program": "dft", "known_error": "In our tests on nine compounds of Pd, Pt or Ir without moments, none an oxide, fluoride or chloride, HSE06 missed the measured gap by 0.3 eV on average, either way."}, "notes": ["In our tests on eight semiconductors of Ru or Ir, HSE06's gaps were 0.3 eV wider than measured on average, and r²SCAN's were the nearer in six.", "The change that spin–orbit coupling makes to the gap is from HSE06 made self-consistent with it."], "structure": {"cell": {"a": 12.724, "c": 15.642}, "sites": [["Ge", "18f", 0.0012, 0.1643, 0.3399], ["Ge", "18f", 0.0555, 0.7858, 0.9452], ["Ir", "6c", 0, 0, 0.2576], ["Ir", "18f", 0.0015, 0.4972, 0.7454], ["Te", "18f", 0.0225, 0.1847, 0.8341], ["Te", "18f", 0.0515, 0.5972, 0.0982]], "relaxed_in": "r²SCAN", "starting_structure": "a calculated one from the Alexandria database"}, "values": {"band_gap_eV": 1.25, "gap_type": "direct", "valence_top_at": "Γ", "conduction_bottom_at": "Γ", "least_direct_gap_eV": 1.25, "band_gap_with_spin_orbit_eV": 1.23, "least_direct_gap_with_spin_orbit_eV": 1.23}, "ground_state": {"method": "r²SCAN", "program": "dft", "energy_above_hull_meV_per_atom": 0, "band_gap_eV": 0.86, "band_gap_with_spin_orbit_eV": 0.85, "magnetic_order": "none"}, "run_times": {"this_property": ["HSE06 single point (32 atoms, 2×2×2 k-mesh): 25 s on 16 vCPUs (AMD EPYC).", "HSE06 single point (32 atoms, 2×2×2 k-mesh): 2.6 min on 16 vCPUs (AMD EPYC).", "HSE06+SOC single point (32 atoms, 2×2×2 k-mesh): 1.8 min on 32 vCPUs (AMD EPYC).", "Together these used 1.8 vCPU-hours."]}}